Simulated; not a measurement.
{"material": "amorphous Al₀.₅B₀.₅O₀.₉₁N₀.₃₉ on 4H-SiC", "family": "amorphous insulators on GaN and silicon carbide", "design": {"channel": "4H-SiC", "host": "B", "guest": "Al", "share": 0.5, "nitrogen": 0.3}, "what": "one cell of amorphous Al₀.₅B₀.₅O₀.₉₁N₀.₃₉", "formula": "Al29B29N22O54", "method": "Quenched from the melt with the learned potential PET-MAD, which also gave the vibrations, and relaxed with its cell in r²SCAN (our DFT code). The gap with vibrations is from one snapshot, so its difference from the gap at rest is noisy. A gap is at Γ. It passes over one filled level for every 20 anions, and up to as many empty ones that are spread over fewer than ten atoms. The optical permittivity is from r²SCAN in VASP.", "check_against_measurements": {"summary": "Barriers for holes were compared with 18 photoemission values from three groups, mostly of simple oxides on GaN. A change of insulator within one group's values was 0.63 eV off, against 1.03 eV for predicting no change, but among the metal oxides alone it was hardly better than predicting no change. Barriers for electrons failed the same check (1.6 eV off, no better than no change), and oxynitrides, the interface's own dipole and the other properties are unchecked.", "properties": {"barrier for holes": {"bar": "missed, with an error in a change of 0.63 eV, where 0.5 was allowed and predicting no change gives 1.03", "least_change_taken_as_resolved": "0.65 eV"}}, "failed": {"barrier for electrons": "an error in a change of 1.63 eV, against a bar of 0.50 and 1.60 for predicting no change"}}, "known_limit": "Against 12 measured cases on GaN and SiC, ten of this method's conduction edges were within about 0.8 eV, as often high as low. MgO's was about 3 eV too low, and that of an oxide of Al and Ti 1.5 eV too high. So a change in the barrier for electrons between insulators was no better than predicting none.", "caveats": ["By our own rule, a cell is partly crystallised if its cations' strongest Bragg peak is over half a perfect crystal's. Glassy ones have 0.15 to 0.4 of it, and some lie between.", "The hybrid's gaps of these glasses can miss those of real films by about 2 eV either way. Silica's is 9.9 eV against a measured 8.9 (Afanas'ev and Stesmans, 2000), and MgO's barriers on GaN are 2.3 eV for holes and 0.1 for electrons, against a measured 1.2 and 2.8 (Supardan and colleagues, 2019)."], "quench_ps": 14.1, "partly_crystallised": false, "density_g_cm3": 2.237, "optical_permittivity_zz": 2.654, "gap_ev": {"r2scan": 3.577, "hse06": 4.556, "dielectric_dependent_pbe0": 6.452, "dielectric_dependent_pbe0_with_vibrations": 6.184}, "cations": {"Al": {"anions_around": 4.138, "median_bond_angstrom": 1.812}, "B": {"anions_around": 2.931, "median_bond_angstrom": 1.401}}, "largest_force_left_ev_angstrom": 0.037, "structure_from_learned_potential": {"lattice_angstrom": [[11.91, 0.0, 0.0], [0.0, 11.91, 0.0], [0.0, 0.0, 11.91]], "sites_fractional": [["Al", 0.9775, 0.2659, 0.5761], ["O", 0.6367, 0.6294, 0.1265], ["O", 0.3538, 0.1603, 0.2811], ["Al", 0.8674, 0.6039, 0.7217], ["N", 0.5508, 0.9025, 0.3971], ["O", 0.0106, 0.6128, 0.0197], ["O", 0.7811, 0.7008, 0.3672], ["O", 0.1188, 0.096, 0.6968], ["Al", 0.4699, 0.5094, 0.7877], ["Al", 0.6173, 0.117, 0.6485], ["N", 0.2634, 0.7947, 0.5934], ["B", 0.3712, 0.7397, 0.1155], ["Al", 0.6207, 0.0498, 0.3631], ["B", 0.4509, 0.376, 0.9716], ["O", 0.7487, 0.1838, 0.6078], ["N", 0.9905, 0.1165, 0.5356], ["B", 0.5915, 0.8562, 0.6967], ["Al", 0.8911, 0.9265, 0.0036], ["N", 0.9529, 0.1506, 0.2763], ["O", 0.8792, 0.0636, 0.0746], ["B", 0.9851, 0.5497, 0.9236], ["O", 0.6075, 0.028, 0.5299], ["O", 0.9408, 0.5753, 0.5929], ["Al", 0.8256, 0.484, 0.5309], ["Al", 0.7193, 0.757, 0.091], ["O", 0.4151, 0.7819, 0.2025], ["O", 0.0972, 0.3443, 0.5572], ["B", 0.8045, 0.1533, 0.0815], ["B", 0.6181, 0.9658, 0.1295], ["Al", 0.3147, 0.5305, 0.1053], ["N", 0.4382, 0.4395, 0.0719], ["O", 0.7852, 0.2123, 0.1764], ["O", 0.5941, 0.6625, 0.3149], ["O", 0.9291, 0.5247, 0.3878], ["O", 0.6987, 0.8983, 0.6867], ["B", 0.7, 0.4261, 0.7444], ["Al", 0.7975, 0.2182, 0.7405], ["N", 0.6128, 0.347, 0.4976], ["B", 0.4596, 0.2091, 0.2879], ["O", 0.1614, 0.1436, 0.236], ["B", 0.4919, 0.4033, 0.1751], ["O", 0.6018, 0.9925, 0.0196], ["O", 0.5894, 0.4419, 0.7496], ["Al", 0.3701, 0.8397, 0.695], ["Al", 0.5408, 0.8072, 0.2848], ["O", 0.4809, 0.302, 0.2216], ["B", 0.2362, 0.6833, 0.5663], ["B", 0.0991, 0.0115, 0.9409], ["Al", 0.9211, 0.0714, 0.4082], ["O", 0.0056, 0.7198, 0.4801], ["O", 0.7797, 0.932, 0.9029], ["O", 0.9896, 0.4946, 0.2035], ["Al", 0.9237, 0.6692, 0.361], ["B", 0.3095, 0.6993, 0.9053], ["Al", 0.0296, 0.0695, 0.1664], ["O", 0.6197, 0.847, 0.1573], ["Al", 0.9696, 0.7128, 0.118], ["B", 0.5893, 0.4647, 0.4748], ["Al", 0.0657, 0.2587, 0.2625], ["O", 0.5339, 0.1669, 0.3584], ["Al", 0.1318, 0.5879, 0.7572], ["N", 0.3253, 0.6821, 0.0318], ["O", 0.0658, 0.2985, 0.1172], ["B", 0.0051, 0.8634, 0.2714], ["O", 0.1993, 0.4644, 0.0341], ["Al", 0.7351, 0.7988, 0.8425], ["N", 0.5149, 0.6171, 0.8865], ["O", 0.0193, 0.9342, 0.931], ["Al", 0.338, 0.5053, 0.3878], ["O", 0.0958, 0.0883, 0.0296], ["N", 0.9763, 0.4331, 0.9373], ["Al", 0.2319, 0.4131, 0.895], ["Al", 0.9836, 0.8632, 0.5083], ["O", 0.263, 0.9594, 0.6959], ["B", 0.0314, 0.6385, 0.5605], ["Al", 0.7403, 0.2547, 0.478], ["O", 0.5542, 0.4821, 0.2371], ["N", 0.3823, 0.7733, 0.8371], ["O", 0.7426, 0.1817, 0.9858], ["B", 0.832, 0.1703, 0.2743], ["O", 0.7335, 0.3277, 0.8115], ["N", 0.859, 0.8063, 0.0858], ["O", 0.3171, 0.5423, 0.2495], ["O", 0.2898, 0.2079, 0.0962], ["B", 0.2739, 0.1701, 0.2023], ["O", 0.3131, 0.6182, 0.5027], ["N", 0.7736, 0.1348, 0.3767], ["O", 0.2275, 0.6363, 0.8568], ["N", 0.0058, 0.7448, 0.2607], ["O", 0.9896, 0.6034, 0.817], ["O", 0.6888, 0.1088, 0.7857], ["B", 0.4101, 0.5632, 0.5583], ["Al", 0.6886, 0.0504, 0.9197], ["O", 0.6367, 0.0352, 0.213], ["N", 0.7835, 0.4842, 0.6859], ["B", 0.1404, 0.3767, 0.4563], ["B", 0.7983, 0.8363, 0.6553], ["B", 0.694, 0.6322, 0.3899], ["O", 0.8623, 0.3381, 0.5053], ["O", 0.3795, 0.4137, 0.8757], ["O", 0.1896, 0.0246, 0.8696], ["B", 0.0682, 0.0526, 0.5981], ["B", 0.5469, 0.9282, 0.5132], ["O", 0.4067, 0.5695, 0.6709], ["O", 0.6942, 0.4522, 0.9942], ["O", 0.8548, 0.8807, 0.5689], ["O", 0.0447, 0.9292, 0.1879], ["O", 0.5833, 0.7972, 0.8008], ["O", 0.1463, 0.4434, 0.7774], ["B", 0.9969, 0.4623, 0.3144], ["N", 0.4732, 0.508, 0.4749], ["B", 0.1914, 0.0316, 0.7563], ["B", 0.4918, 0.7258, 0.8468], ["O", 0.7121, 0.7032, 0.9527], ["Al", 0.6698, 0.3201, 0.9468], ["Al", 0.035, 0.3463, 0.8237], ["O", 0.5266, 0.2953, 0.9507], ["N", 0.8208, 0.7464, 0.7295], ["B", 0.1997, 0.892, 0.6116], ["N", 0.0983, 0.9362, 0.5728], ["N", 0.5022, 0.2135, 0.6395], ["Al", 0.1615, 0.2223, 0.0311], ["O", 0.1557, 0.2805, 0.8978], ["Al", 0.6298, 0.5781, 0.9775], ["N", 0.5039, 0.8747, 0.6221], ["Al", 0.0476, 0.4449, 0.0764], ["B", 0.5928, 0.5856, 0.2231], ["N", 0.136, 0.6308, 0.6113], ["N", 0.6908, 0.5346, 0.4549], ["N", 0.0686, 0.3751, 0.3536], ["O", 0.2488, 0.4061, 0.4435], ["O", 0.9621, 0.9229, 0.3716], ["O", 0.9438, 0.2657, 0.7307], ["B", 0.5429, 0.2843, 0.5677]]}, "structure_after_r2scan": {"lattice_angstrom": [[11.799, 0.022, 0.121], [0.022, 12.011, 0.024], [0.121, 0.024, 11.883]], "sites_fractional": [["Al", 0.9779, 0.2633, 0.5755], ["O", 0.6334, 0.629, 0.1263], ["O", 0.3534, 0.1571, 0.2745], ["Al", 0.8652, 0.6054, 0.7224], ["N", 0.5482, 0.9009, 0.3999], ["O", 0.0046, 0.6093, 0.0209], ["O", 0.7858, 0.6965, 0.3656], ["O", 0.1187, 0.0941, 0.6928], ["Al", 0.4705, 0.5121, 0.7874], ["Al", 0.6185, 0.1146, 0.6493], ["N", 0.2668, 0.7949, 0.5913], ["B", 0.3671, 0.7368, 0.1207], ["Al", 0.6193, 0.0486, 0.3663], ["B", 0.4497, 0.3767, 0.9746], ["O", 0.7506, 0.1831, 0.6091], ["N", 0.9926, 0.1163, 0.5317], ["B", 0.5935, 0.8601, 0.7008], ["Al", 0.8889, 0.9275, 0.0053], ["N", 0.9514, 0.1507, 0.2738], ["O", 0.8752, 0.0638, 0.0761], ["B", 0.9803, 0.5477, 0.9239], ["O", 0.6093, 0.0266, 0.5299], ["O", 0.9388, 0.5832, 0.5914], ["Al", 0.83, 0.4844, 0.5309], ["Al", 0.7169, 0.7558, 0.0921], ["O", 0.4115, 0.7765, 0.2083], ["O", 0.0969, 0.3436, 0.5577], ["B", 0.8006, 0.1535, 0.0831], ["B", 0.6181, 0.9649, 0.1336], ["Al", 0.3116, 0.5305, 0.107], ["N", 0.4367, 0.4396, 0.0748], ["O", 0.7826, 0.2142, 0.1772], ["O", 0.5958, 0.6614, 0.3166], ["O", 0.9379, 0.5239, 0.3924], ["O", 0.7015, 0.9022, 0.6879], ["B", 0.7006, 0.4253, 0.7442], ["Al", 0.7967, 0.2158, 0.7424], ["N", 0.6124, 0.3463, 0.4987], ["B", 0.4583, 0.2076, 0.2866], ["O", 0.1608, 0.1409, 0.2298], ["B", 0.49, 0.4045, 0.178], ["O", 0.5982, 0.9943, 0.025], ["O", 0.5888, 0.4407, 0.7482], ["Al", 0.3695, 0.8381, 0.6967], ["Al", 0.5376, 0.8048, 0.2888], ["O", 0.4797, 0.3045, 0.2269], ["B", 0.2378, 0.6847, 0.566], ["B", 0.0973, 0.0144, 0.937], ["Al", 0.9207, 0.071, 0.4068], ["O", 0.0143, 0.7208, 0.4748], ["O", 0.7776, 0.9332, 0.9055], ["O", 0.9888, 0.4904, 0.2057], ["Al", 0.9308, 0.6671, 0.3594], ["B", 0.3061, 0.7004, 0.9086], ["Al", 0.0268, 0.0699, 0.1622], ["O", 0.6165, 0.8463, 0.1598], ["Al", 0.9706, 0.7155, 0.1141], ["B", 0.5912, 0.4632, 0.4752], ["Al", 0.0661, 0.2568, 0.2598], ["O", 0.5307, 0.1637, 0.3576], ["Al", 0.1311, 0.5905, 0.7595], ["N", 0.3209, 0.682, 0.0356], ["O", 0.0653, 0.2982, 0.115], ["B", 0.0055, 0.8639, 0.2662], ["O", 0.1979, 0.4648, 0.0338], ["Al", 0.7353, 0.8012, 0.8455], ["N", 0.5162, 0.6191, 0.8845], ["O", 0.0174, 0.9373, 0.9288], ["Al", 0.34, 0.5072, 0.3891], ["O", 0.0923, 0.0916, 0.0247], ["N", 0.9753, 0.4323, 0.9367], ["Al", 0.2319, 0.4144, 0.8939], ["Al", 0.9893, 0.8627, 0.503], ["O", 0.2646, 0.9582, 0.6933], ["B", 0.033, 0.6426, 0.5602], ["Al", 0.7413, 0.2557, 0.4799], ["O", 0.5523, 0.4827, 0.2393], ["N", 0.3805, 0.774, 0.8401], ["O", 0.7402, 0.182, 0.9871], ["B", 0.8296, 0.1711, 0.2744], ["O", 0.7328, 0.3265, 0.8113], ["N", 0.857, 0.8069, 0.0868], ["O", 0.3153, 0.5445, 0.2513], ["O", 0.291, 0.2052, 0.0889], ["B", 0.2744, 0.1675, 0.1953], ["O", 0.3147, 0.6192, 0.5014], ["N", 0.7725, 0.1361, 0.3783], ["O", 0.2236, 0.6395, 0.8602], ["N", 0.0094, 0.746, 0.2556], ["O", 0.9858, 0.6033, 0.8181], ["O", 0.6862, 0.109, 0.7883], ["B", 0.4111, 0.5638, 0.5584], ["Al", 0.6856, 0.051, 0.9224], ["O", 0.6428, 0.0317, 0.2169], ["N", 0.7863, 0.4837, 0.6872], ["B", 0.143, 0.3749, 0.4563], ["B", 0.8009, 0.8371, 0.6558], ["B", 0.6974, 0.629, 0.3895], ["O", 0.8639, 0.3381, 0.5054], ["O", 0.381, 0.4166, 0.8781], ["O", 0.1898, 0.0265, 0.8659], ["B", 0.0707, 0.0521, 0.5931], ["B", 0.5476, 0.9272, 0.5156], ["O", 0.4054, 0.5711, 0.6716], ["O", 0.6922, 0.4526, 0.9928], ["O", 0.8598, 0.8779, 0.5678], ["O", 0.0426, 0.9301, 0.1806], ["O", 0.5836, 0.8034, 0.8063], ["O", 0.1474, 0.4467, 0.7766], ["B", 0.0013, 0.4589, 0.3161], ["N", 0.4754, 0.5089, 0.475], ["B", 0.1913, 0.0306, 0.752], ["B", 0.4917, 0.7279, 0.8487], ["O", 0.7133, 0.7031, 0.9534], ["Al", 0.6687, 0.3206, 0.9479], ["Al", 0.0353, 0.3476, 0.821], ["O", 0.5249, 0.2948, 0.9545], ["N", 0.8199, 0.7476, 0.7302], ["B", 0.203, 0.8925, 0.6076], ["N", 0.1027, 0.9373, 0.5666], ["N", 0.5029, 0.2098, 0.6399], ["Al", 0.1613, 0.2225, 0.0268], ["O", 0.1564, 0.2826, 0.8947], ["Al", 0.6299, 0.5792, 0.9767], ["N", 0.5058, 0.8751, 0.6258], ["Al", 0.0448, 0.4438, 0.0758], ["B", 0.5909, 0.5854, 0.2246], ["N", 0.1363, 0.6341, 0.6132], ["N", 0.6941, 0.532, 0.4545], ["N", 0.0741, 0.3713, 0.3521], ["O", 0.2518, 0.4065, 0.4447], ["O", 0.963, 0.923, 0.3675], ["O", 0.9443, 0.263, 0.7318], ["B", 0.5408, 0.2827, 0.5685]]}, "run_times": ["r²SCAN and HSE06 on the channel's crystal in our DFT code (8 atoms): 8 s on 16 vCPUs (Intel Xeon).", "melt, quench and vibrations of the glass with PET-MAD, 6 runs (134 atoms): 3,518 to 6,356 s each on 4 vCPUs (AMD EPYC).", "r²SCAN relaxation of the glass in our DFT code, 6 runs (134 atoms): 129 to 418 s each on 16 vCPUs (AMD EPYC, Intel Xeon).", "levels of the glass in our DFT code, once with HSE06 and twice with dielectric-dependent PBE0, 6 runs (134 atoms): 173 to 423 s each on 16 vCPUs (AMD EPYC, Intel Xeon).", "melt and quench of the insulator on the channel with PET-MAD, 10 runs (303 atoms): 1,075 to 1,946 s each on 16 vCPUs (AMD EPYC, Intel Xeon).", "r²SCAN relaxation of the stack in our DFT code, 10 runs (399 atoms): 224 to 490 s each on 16 vCPUs (Intel Xeon)."]}